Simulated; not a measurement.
{"formula": "Ta3Rh5", "space_group": "Cmmm", "property": "Bader charges", "method": {"name": "r²SCAN, with Bader's analysis of the density", "program": "our DFT code", "known_error": "In our tests on over 100 crystals, our DFT code's and VASP's mean charges of an element differed by 0.01 e in the median, and by about 0.3 e at most, in perchlorates, where our DFT code's match a calculation with all the electrons."}, "notes": ["Sites are numbered by element in the order of the structure's list, and are given only where an element's atoms differ by 0.05 e or more.", "A Bader charge is not an oxidation state: in a salt it's usually smaller, and in an alloy it also counts how the atoms share the space.", "Our own script averages the atoms' charges, and gives any maximum of the density on a bond between two like atoms of a non-metal or metalloid to those atoms.", "Electrons between the atoms, as in an electride, count as an atom's unless the density has a maximum there.", "The values leave out spin–orbit coupling."], "caution": "The crystal's structure or ground state is in some doubt; see the notes after the results.", "structure": {"cell": {"a": 7.558, "b": 8.124, "c": 3.96}, "sites": [["Ta", "2a", 0, 0, 0], ["Ta", "4j", 0, 0.2833, 0.5], ["Rh", "2b", 0.5, 0, 0], ["Rh", "4e", 0.25, 0.25, 0], ["Rh", "4h", 0.2305, 0, 0.5]], "relaxed_in": "r²SCAN", "starting_structure": "a calculated one from the Alexandria database"}, "values": {"mean_charges_e": {"Ta": 1.4, "Rh": -0.84}, "charges_of_unlike_sites_e": {"Ta1": 1.33, "Ta2": 1.44, "Rh1": -0.61, "Rh2": -0.88, "Rh3": -0.92}, "mean_basin_volumes_Å3": {"Ta": 13.0, "Rh": 16.5}}, "ground_state": {"method": "r²SCAN", "program": "our DFT code", "energy_above_hull_meV_per_atom": 39, "magnetic_order": "none"}, "notes_on_the_results": {"notes": ["The remaining notes are on the crystal's structure and ground state.", "Learned potentials relaxed some other structures of this formula and put them higher, and DFT didn't calculate them, so one may still be lower."]}, "run_times": {"this_property": ["Our DFT code, r²SCAN single point with Bader charges (8 atoms, 792 k-points): 26 s on 4 vCPUs (AMD EPYC)."]}}